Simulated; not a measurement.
{"material": "amorphous Zr₅₄Si₃₅Hf₁₁ oxide", "nominal_atomic_percent": {"Hf": 3.67, "O": 66.67, "Si": 11.67, "Zr": 18.0}, "how_its_cells_were_made": "The learned potential PET-MAD-S 1.6 cooled 6 melts of about 100 atoms (starting temperature 3700 to 4400 K) at 81 to 96 K/ps, with its pressure corrected to DFT's, to 45% of their starting temperature, and then to 300 K in a few ps. VASP, in r²SCAN+rVV10 without spin, then relaxed each glass's atoms and volume at 0 K. Springs kept the hot anions from pairing. So fast a quench leaves more disorder than a real glass has, and the composition may really crystallise or unmix.", "cell": "Number 4 of 6. One cell's values scatter about the glass's.", "atoms_in_the_cell": {"Hf": 4, "O": 68, "Si": 12, "Zr": 18}, "structure": {"method": "A learned potential's quench, last relaxed in r²SCAN+rVV10 by our DFT code.", "cubic_cell_side_angstrom": 10.81, "positions_angstrom": {"Hf": [[8.72, 3.69, 6.89], [6.8, 3.59, 1.83], [0.76, 3.49, 5.32], [6.93, 8.93, 3.05]], "O": [[8.27, 10.68, 3.98], [2.72, 3.67, 2.28], [10.51, 9.96, 10.57], [10.42, 0.47, 2.27], [6.61, 4.19, 7.27], [5.26, 5.11, 2.21], [7.84, 10.79, 9.69], [2.66, 6.61, 6.87], [4.35, 1.65, 1.35], [9.06, 7.15, 7.07], [2.62, 6.08, 3.06], [6.79, 1.64, 0.6], [7.76, 4.96, 5.36], [5.85, 4.1, 0.05], [5.31, 1.78, 5.58], [10.07, 4.79, 5.64], [2.97, 10.11, 2.31], [1.3, 4.53, 7.14], [0.97, 6.12, 9.22], [6.36, 9.85, 5.32], [9.13, 4.01, 1.09], [2.73, 4.31, 5.23], [7.41, 8.48, 8.45], [6.3, 6.73, 6.81], [3.11, 1.92, 4.06], [10.75, 7.11, 4.91], [7.73, 5.99, 0.21], [5.92, 6.25, 9.33], [4.43, 8.52, 6.65], [2.11, 0.25, 0.18], [7.9, 7.67, 4.45], [0.39, 4.38, 3.22], [0.62, 8.36, 7.63], [4.05, 7.9, 1.08], [2.91, 1.96, 6.69], [4.84, 8.48, 3.92], [5.75, 2.85, 3.33], [10.49, 9.73, 4.44], [7.83, 5.22, 2.74], [10.73, 1.98, 4.34], [8.91, 9.95, 6.81], [1.64, 7.92, 0.16], [4.35, 2.11, 8.9], [4.09, 4.76, 7.71], [9.22, 5.05, 8.32], [9.77, 6.58, 2.0], [7.48, 2.59, 9.02], [1.18, 10.76, 6.34], [10.28, 0.52, 8.4], [0.9, 8.31, 2.69], [10.46, 2.61, 6.84], [6.12, 10.77, 2.51], [8.14, 2.37, 2.93], [8.97, 9.11, 2.19], [1.29, 5.44, 0.85], [0.93, 2.3, 1.13], [3.74, 10.54, 5.43], [3.36, 8.35, 8.92], [6.5, 7.74, 1.66], [2.14, 8.56, 4.9], [8.15, 1.96, 5.88], [1.68, 2.2, 9.03], [9.36, 1.78, 0.04], [5.11, 5.18, 5.09], [5.1, 10.32, 0.03], [9.44, 7.71, 9.98], [3.51, 6.02, 10.18], [2.93, 10.72, 8.46]], "Si": [[1.94, 6.35, 10.46], [5.56, 0.61, 1.11], [0.65, 8.42, 4.3], [4.82, 9.33, 5.32], [6.34, 5.28, 6.07], [3.77, 1.37, 5.43], [2.95, 1.54, 8.31], [9.59, 10.27, 3.16], [7.93, 1.51, 10.16], [2.8, 4.99, 6.73], [8.73, 5.54, 1.38], [1.7, 4.94, 2.33]], "Zr": [[10.09, 2.52, 2.3], [3.3, 9.51, 10.57], [5.4, 6.34, 0.6], [2.54, 1.31, 2.0], [10.21, 0.66, 6.26], [0.42, 1.14, 10.18], [9.13, 6.05, 4.22], [5.59, 3.59, 8.98], [9.23, 9.63, 8.91], [2.28, 9.26, 7.04], [0.18, 6.38, 7.44], [10.51, 8.3, 0.84], [3.08, 8.19, 2.81], [6.96, 1.42, 4.41], [4.18, 4.11, 3.65], [8.01, 6.58, 9.0], [7.66, 8.47, 6.43], [4.41, 6.91, 8.08]]}}, "density": {"method": "The volume that VASP's r²SCAN+rVV10 gave after the learned potential's quench.", "known_error": "It was 4% from the measured density (root mean square) in 45 oxide glasses and dense films.", "g_per_cm3": 4.97}, "thermal_conductivity": {"method": "Calculated by the harmonic theory of Allen and Feldman, in r²SCAN+rVV10 without spin, by our plane-wave PAW DFT code. That relaxed the cell's atoms again at its volume, to 0.003 eV/Å, and found its force constants by perturbation theory, at 500 eV and Γ. They were interpolated to 4×4×4 wavevectors, with the long-ranged forces of the Born charges. A mode's diffusivity sums its couplings to the others by the heat flux, and we gave that sum's delta function a Gaussian's standard deviation of 1.2 meV, which is four spacings of the lower half of the modes. The modes have Bose–Einstein statistics, and the structure is frozen at every temperature. Anharmonicity, the long free paths of sound waves, any electrons' heat and a film's interfaces are left out.", "known_error": "It usually reads low, and it failed its check on films. For about 55 bulk oxide glasses at room temperature, it gave a median 0.8 of the measured value, and 0.65 to 1.1 for eight in ten. About a quarter of those were measured as diffusivities, which we multiplied by our own heat capacities. For 19 oxide and nitride films the median was 0.8 too, but that range was 0.5 to 1.6, and it predicted the changes between one laboratory's films no better than assuming none. In–Zn and In–Ga–Zn oxides read 0.45 to 0.75, and no oxide of Hf or Zr could be checked. Other temperatures are nearly unchecked, and the cold values can be much lower still, as Si₃N₄'s was at 100 K.", "at_300_k_w_per_m_k": 0.891, "along_x_y_and_z_at_300_k_w_per_m_k": [0.927, 0.876, 0.871], "by_temperature_w_per_m_k": {"100 K": 0.449, "150 K": 0.623, "200 K": 0.743, "250 K": 0.829, "300 K": 0.891, "400 K": 0.972, "500 K": 1.02, "600 K": 1.05}}, "dielectric_response": {"method": "Perturbation theory in r²SCAN+rVV10 by our DFT code, on a shifted 2×2×2 mesh, with the ions' part from the harmonic modes at Γ. One soft mode can dominate that part in a cell.", "known_error": "These weren't themselves checked against measurements. In 356 oxide cells both constants were a median 2% above those of a method in VASP, whose static constant erred by about 25% against measured oxides. That one was 1.6 to 1.8 times too high for five of nine films with much La or Zr, and only 0.4 to 0.6 of the four highest measured constants, those of Nb₂O₅, SrTa₂O₆, LaLuO₃ and a bismuth borate.", "electronic_dielectric_constant": 3.85, "static_dielectric_constant": 17.0, "mean_born_charges_e": {"Hf": 4.94, "O": -2.24, "Si": 3.49, "Zr": 5.05}}, "run_times": ["r²SCAN+rVV10 relaxation, perturbation theory with a field and Allen–Feldman sums in our DFT code (102 atoms): 598 s on 16 vCPUs (AMD EPYC)."]}